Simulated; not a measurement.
{"formula": "CdSnAs2", "space_group": "I-42d", "property": "sound speeds, the Debye temperature, and rough estimates of the thermal conductivity", "method": {"name": "Christoffel's equation for sound, starting from the crystal as relaxed in vdW-DF-cx", "program": "VASP 6.6.1", "run_in": "vdW-DF-cx", "by_quantity": ["Debye temperature, longitudinal speed of sound, transverse speed of sound: vdW-DF-cx, from the elastic constants"], "in_general": "The elastic constants, from strained cells in the ground state's own method, give the speeds and the Debye temperature. Cahill's model gives the conductivity of a glass, and Slack's formula a rough one for the crystal, with no scattering calculated and the anharmonicity guessed from Poisson's ratio. In our test on 51 measured crystals, with r²SCAN's elastic constants, Slack's was typically off by a factor of 2.6, either way. The ground state's own program gives the stresses. Our own scripts fit the elastic constants to them, and apply the published formulas."}, "structure": {"cell": {"a": 6.122, "c": 12.006}, "sites": [["Cd", "4a", 0, 0, 0], ["Sn", "4b", 0, 0, 0.5], ["As", "8d", 0.2514, 0.25, 0.125]], "relaxed_in": "vdW-DF-cx", "starting_structure": "a calculated one from the Materials Project"}, "values": {"longitudinal_sound_speed_of_a_polycrystal_in_km/s": 3.86, "shear_sound_speed_of_a_polycrystal_in_km/s": 2.02, "Debye_mean_of_the_sound_speeds_in_km/s": 2.24, "highest_sound_speed_in_any_direction_in_km/s": 4.12, "lowest_sound_speed_in_any_direction_in_km/s": 1.59, "acoustic_impedance_of_a_polycrystal_in_MRayl": 21.7, "Debye_temperature_from_the_elastic_constants_in_K": 219, "least_lattice_thermal_conductivity_at_300_K_by_Cahill's_model_in_W/(m_K)": 0.46, "lattice_thermal_conductivity_at_300_K_by_Slack's_formula_in_W/(m_K)": 2.3}, "notes_on_the_results": {"notes": ["Sound, from the elastic constants by VASP's vdW-DF-cx: in a polycrystal 3.86 km/s lengthwise and 2.02 in shear, from a bulk modulus of 53.4 GPa, a shear modulus of 22.9 GPa and a density of 5.62 g/cm³. Its acoustic impedance is 21.7 MRayl.", "The three waves' speeds in km/s are 3.60, 2.37 and 2.36 along a; 3.56, 2.37 and 2.37 along c. Over all directions they range from 1.59 to 4.12.", "Debye temperature: 219 K, from a mean speed of 2.24 km/s, which is over the single crystal's directions and weights the slowest waves most.", "Cahill's model gives 0.46 W/(m K) at 300 K for the conductivity that its lattice would have as a glass, which is roughly the least that it could have.", "Slack's formula gives 2.3 W/(m K) at 300 K, for 8 atoms in the primitive cell and a Grüneisen parameter of 1.85, which is only guessed from Poisson's ratio, 0.31. No scattering of phonons was calculated."]}, "run_times": {"this_calculation": ["The learned potential PET-OMat, finite-difference Hessian to precondition DFT's relaxation, 4 runs (8 atoms): 8 to 9 s each on 4 vCPUs (AMD EPYC), summing to 33 s.", "VASP, vdW-DF-cx relaxation in a fixed cell for the elastic constants, 4 runs (8 atoms, 11×11×11 k-mesh): from 9.8 min (2 steps) to 34 min (3 steps) on 16 vCPUs, summing to 83 min.", "Together these used 22 vCPU-hours."]}}